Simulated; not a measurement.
{"formula": "Pd8Sb2Se", "space_group": "C2/m", "property": "relaxed structure and formation energy", "method": {"name": "r²SCAN", "program": "dft", "known_error": "On compounds other than oxides and halides in our tests, it missed measured formation enthalpies by 0.06 eV per atom and volumes by 1.6% on average. Its competing phases and elements may have used any of our builds. Put on one zero, their energies agreed within 0.13 meV per atom in nine of ten, but about one magnetic run in fifty ended in another state."}, "notes": ["A learned potential took the relaxation's first steps, and DFT finished it. No distortion of lower symmetry was looked for, except any that an order of spins or orbitals brings, so the crystal may be unstable against one.", "The values with spin–orbit coupling rest on a further run, with no atom moved. All the others leave it out.", "The hull is built from a list of measured and predicted phases of these elements, in the same method. Most of those were relaxed by a learned potential and then loosely by DFT, which in a few left the potential's cell as it was.", "In our tests the cohesive energies of 22 transition metals missed by 0.4 eV per atom on average, and a compound carries its elements' errors in proportion.", "The states at the Fermi level are averaged over about 0.1 eV.", "A label such as Pd1 counts that element's sites, in the structure's order.", "The formation energy is relative to fcc Pd (ferromagnetic in r²SCAN, unlike the real metal; the moments lower that metal by about 10 meV per Pd atom), rhombohedral Sb and trigonal Se.", "Our list of phases has no other structure of this formula, so none was compared."], "structure": {"cell": {"a": 14.586, "b": 4.33, "c": 6.24, "beta": 111.24}, "sites": [["Pd", "4i", 0.0952, 0, 0.4347], ["Pd", "4i", 0.1636, 0, 0.9402], ["Pd", "4i", 0.3075, 0, 0.7287], ["Pd", "4i", 0.4787, 0, 0.2169], ["Sb", "4i", 0.3217, 0, 0.322], ["Se", "2a", 0, 0, 0]], "relaxed_in": "r²SCAN", "before_relaxation": {"source": "a calculated one from the Alexandria database", "space_group": "C2/m", "cell": {"a": 14.616, "b": 4.336, "c": 6.395, "beta": 111.83}, "sites": [["Pd", "4i", 0.0922, 0, 0.4375], ["Pd", "4i", 0.1654, 0, 0.94], ["Pd", "4i", 0.3093, 0, 0.7274], ["Pd", "4i", 0.4761, 0, 0.2088], ["Sb", "4i", 0.3212, 0, 0.3249], ["Se", "2a", 0, 0, 0]]}}, "values": {"formation_energy_eV_per_atom": -0.332, "energy_above_hull_meV_per_atom": 58, "cohesive_energy_eV_per_atom": 4.01, "band_gap_eV": 0.0, "states_at_fermi_level_per_eV_per_atom": 0.37, "unenhanced_sommerfeld_coefficient_mJ_per_K2_per_mol_of_atoms": 0.88, "density_g_per_cm3": 10.61, "volume_Å3_per_atom": 16.7, "magnetic_order": "none", "formation_energy_with_spin_orbit_eV_per_atom": -0.324, "band_gap_with_spin_orbit_eV": 0.0, "states_at_fermi_level_with_spin_orbit_per_eV_per_atom": 0.38, "dimensions_of_bonding": 3, "is_polar": false, "nearest_neighbours_Å": {"Pd–Se": 2.55, "Pd–Sb": 2.6}, "neighbours": {"Pd1": "1 Se at 2.56 Å, 2 Sb at 2.67 Å and 7 Pd at 2.78 to 3.16 Å", "Pd2": "1 Se at 2.55 Å, 3 Sb (1 at 2.65 and 2 at 2.77 Å) and 6 Pd at 2.86 to 2.94 Å", "Pd3": "3 Sb (1 at 2.62 and 2 at 2.81 Å) and 8 Pd at 2.86 to 3.16 Å", "Pd4": "1 Sb at 2.60 Å, 2 Se at 2.63 Å and 8 Pd at 2.78 to 3.36 Å [1 more Sb at 3.27 Å]", "Sb": "9 Pd at 2.60 to 2.81 Å", "Se": "8 Pd (2 at 2.55, 2 at 2.56 and 4 at 2.63 Å) [distorted SePd₈ cube]"}, "lowest_mixture_of_other_formulas": [{"formula": "Pd20Sb7", "space_group": "R-3", "share_of_atoms": 0.513, "formation_energy_eV_per_atom": -0.439, "structure_is_from": "the Materials Project"}, {"formula": "Pd5Sb", "space_group": "C2/m", "share_of_atoms": 0.293, "formation_energy_eV_per_atom": -0.315, "structure_is_by_analogy": true}, {"formula": "Pd17Se15", "space_group": "Pm-3m", "share_of_atoms": 0.194, "formation_energy_eV_per_atom": -0.375, "structure_is_from": "the Materials Project"}], "energy_above_that_mixture_meV_per_atom": 58}, "notes_on_the_results": {"notes": ["No lower state came from starting with parallel spins."]}, "run_times": {"relaxation_and_ground_state": ["The learned potential PET-MAD, first guess at the structure, which DFT may not use (11 atoms): 12 s on 4 vCPUs (AMD EPYC).", "r²SCAN single point, 2 runs (11 atoms): 21 s (48 k-points, spin-polarised) and 26 s (200 k-points, light settings) on 4 vCPUs (Intel Xeon).", "r²SCAN single point, 3 runs (11 atoms): from 12 s to 19 s (both of those: 200 k-points, spin-polarised, light settings) on 16 vCPUs (Intel Xeon), summing to 48 s.", "r²SCAN relaxation, 3 runs (11 atoms): from 13 s (243 k-points, 2 steps) to 48 s (512 k-points, 6 steps) on 16 vCPUs (Intel Xeon), summing to 92 s.", "r²SCAN single point with band energies (11 atoms, 243 k-points, bands at 338 k-points): 30 s on 16 vCPUs (Intel Xeon).", "r²SCAN single point with density of states (11 atoms, 135 k-points, 1,080-point k-mesh for the density of states): 16 s on 16 vCPUs (Intel Xeon).", "r²SCAN+SOC single point with density of states (11 atoms, 135 k-points, 1,080-point k-mesh for the density of states): 2.1 min on 16 vCPUs (AMD EPYC).", "Together these used 87 vCPU-minutes."]}}